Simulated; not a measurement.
{"formula": "CuInGa4Te8", "space_group": "P-42m", "property": "relaxed structure and formation energy", "method": {"name": "r²SCAN+rVV10", "program": "dft", "known_error": "On compounds with a large volume per atom in our tests, it missed measured formation enthalpies by 0.06 eV per atom and volumes by 1.7% on average. Its competing phases and elements may have used one too. Put on one zero, their energies agreed within 0.13 meV per atom in nine of ten, but about one magnetic run in fifty ended in another state."}, "notes": ["A learned potential took the relaxation's first steps, and DFT finished it. No distortion of lower symmetry was looked for, except any that an order of spins or orbitals brings, so the crystal may be unstable against one.", "The values with spin–orbit coupling rest on a further run, with no atom moved. All the others leave it out.", "The hull is built from a list of measured and predicted phases of these elements, in the same method. Most of those were relaxed by a learned potential and then loosely by DFT, which in a few left the potential's cell as it was.", "In our tests the cohesive energies of 22 transition metals missed by 0.4 eV per atom on average, and a compound carries its elements' errors in proportion.", "A label such as Te1 counts that element's sites, in the structure's order.", "The formation energy is relative to fcc Cu, fcc In, α-Ga and trigonal Te.", "Our list of phases has no other structure of this formula, so none was compared.", "r²SCAN+rVV10 puts Cu's and Ag's filled d levels too high, so such a compound's gap is typically 0.6 to 1.1 eV too narrow, and can close.", "With spin–orbit coupling a gap in r²SCAN+rVV10 is usually too narrow, so it needn't be nearer the real one than the gap without."], "caution": "Some of these results are doubtful; see the notes after them.", "structure": {"cell": {"a": 5.932, "c": 12.141}, "sites": [["Cu", "1a", 0, 0, 0], ["In", "1b", 0.5, 0.5, 0.5], ["Ga", "4m", 0, 0.5, 0.2377], ["Te", "4n", 0.2207, 0.2207, 0.3743], ["Te", "4n", 0.2622, 0.2622, 0.8902]], "relaxed_in": "r²SCAN+rVV10", "before_relaxation": {"source": "a calculated one, made by putting other elements into a structure from the Materials Project or the Crystallography Open Database and relaxing it with the learned potential PET-OMat", "space_group": "P-42m", "cell": {"a": 6.045, "c": 12.259}, "sites": [["Cu", "1a", 0, 0, 0], ["In", "1b", 0.5, 0.5, 0.5], ["Ga", "4m", 0, 0.5, 0.2374], ["Te", "4n", 0.2209, 0.2209, 0.3741], ["Te", "4n", 0.2612, 0.2612, 0.8906]]}}, "values": {"formation_energy_eV_per_atom": -0.365, "energy_above_hull_meV_per_atom": 11, "cohesive_energy_eV_per_atom": 3.15, "band_gap_eV": 0.61, "gap_is_direct": false, "least_direct_gap_eV": 0.63, "density_g_per_cm3": 5.74, "volume_Å3_per_atom": 30.52, "magnetic_order": "none", "formation_energy_with_spin_orbit_eV_per_atom": -0.359, "band_gap_with_spin_orbit_eV": 0.41, "least_direct_gap_with_spin_orbit_eV": 0.45, "dimensions_of_bonding": 3, "is_polar": false, "nearest_neighbours_Å": {"Cu–Te": 2.57, "Ga–Te": 2.61, "In–Te": 2.8}, "neighbours": {"Cu": "4 Te at 2.57 Å [CuTe₄ tetrahedron, angles 106 to 118°]", "In": "4 Te at 2.80 Å [InTe₄ tetrahedron, angles 107 to 114°]", "Ga": "4 Te (2 at 2.61 and 2 at 2.69 Å) [GaTe₄ tetrahedron, angles 104 to 114°]", "Te1": "2 Ga at 2.69 Å and 1 In at 2.80 Å", "Te2": "1 Cu at 2.57 Å and 2 Ga at 2.61 Å"}, "lowest_mixture_of_other_formulas": [{"formula": "CuGa5Te8", "space_group": "C2", "share_of_atoms": 0.8, "formation_energy_eV_per_atom": -0.369, "structure_is_by_analogy": true}, {"formula": "CuIn5Te8", "space_group": "C2", "share_of_atoms": 0.2, "formation_energy_eV_per_atom": -0.403, "structure_is_from": "the Materials Project"}], "energy_above_that_mixture_meV_per_atom": 11}, "notes_on_the_results": {"notes": ["With a gap as narrow as this crystal's, r²SCAN+rVV10 can put the wrong valley lowest, as it does in Ge.", "Through its 4 Te, Cu shares corners with 8 Ga. Through its 4 Te, In shares corners with 8 Ga. Through its 4 Te, Ga shares corners with 2 Cu, 2 In and 4 Ga (Ga–Te–Ga 103 to 107°).", "No moments survive from a start with parallel spins.", "The band gap is indirect, from Γ to M. The least direct gap lies at Γ."]}, "run_times": {"relaxation_and_ground_state": ["The learned potential PET-MAD, first guess at the structure, which DFT may not use (14 atoms): 12 s on 4 vCPUs (AMD EPYC).", "r²SCAN+rVV10 single point, 4 runs (14 atoms): from 15 s (32 k-points) to 36 s (128 k-points) on 4 vCPUs (AMD EPYC), summing to 1.8 min.", "r²SCAN+rVV10 relaxation (14 atoms, 75 k-points, 5 steps): 16 s on 16 vCPUs (AMD EPYC).", "r²SCAN+rVV10 single point with band energies, 2 runs (14 atoms, 64 k-points): 14 s (bands at 23 k-points) and 33 s (bands at 58 k-points) on 16 vCPUs (AMD EPYC).", "r²SCAN+rVV10+SOC single point with band energies, 2 runs (14 atoms, 32 k-points): 26 s (bands at 9 k-points) and 31 s (with a search for the band edges over many further k-points) on 16 vCPUs (AMD EPYC).", "Together these used 40 vCPU-minutes."]}}